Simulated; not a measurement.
{"formula": "ZnWO4", "space_group": "P2/c", "property": "the gap and the moments in HISS, a hybrid with two range separations", "method": {"name": "a middle-range hybrid, starting from the crystal as relaxed in r²SCAN", "program": "dft", "run_in": "HISS", "in_general": "HISS has exact exchange only at middle range (Lucero et al., 2012). Spin–orbit coupling and zero-point motion are left out. Allowing for those, in our tests it usually beat HSE06 in main-group semiconductors above 1.5 eV (tetrahedral ones mostly within 0.3), copper and silver halides, and wide-gap ionic crystals, though there it stays too narrow. Narrower gaps were too wide, and transition-metal oxides' by up to 3 eV. The DFT code gives the levels and the moments, and our own scripts find the band edges among them.", "caveats": ["The authors of HISS fitted its three parameters partly to the band gaps of a small set of solids, and this crystal may have been among them."]}, "notes": ["The DFT code calculated the crystal as relaxed in r²SCAN, with no atom moved, in HISS, which has exact exchange only at middle range, on PBE: at most 36%, where two electrons are 0.8 Å apart, and none where they meet or are far apart."], "structure": {"cell": {"a": 4.675, "b": 5.725, "c": 4.912, "beta": 90.57}, "sites": [["Zn", "2e", 0, 0.1797, 0.25], ["W", "2f", 0.5, 0.683, 0.25], ["O", "4g", 0.2438, 0.124, 0.5969], ["O", "4g", 0.2832, 0.394, 0.0635]], "relaxed_in": "r²SCAN", "starting_structure": "a measured one from the Crystallography Open Database"}, "values": {"band_gap_by_HISS_in_eV": 5.13, "excess_of_the_least_direct_gap_over_the_band_gap_by_HISS_in_eV": 0.07}, "notes_on_the_results": {"notes": ["Band gap (HISS): 5.13 eV, indirect, from a point near k = (0.01, 0.17, 0.28) to the zone-boundary point k = (0, 0.5, 0). The least direct gap is 5.20 eV, at the zone-boundary point k = (0, 0.5, 0). r²SCAN's own gap is 3.29 eV, and its least direct gap is 3.34 eV. Here k is in the reciprocal axes of the conventional cell."]}, "run_times": {"this_calculation": ["HISS single point with band energies (12 atoms, 48 k-points, bands at 8 k-points): 65 s on 16 vCPUs (AMD EPYC)."]}}